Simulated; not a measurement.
{"formula": "BaNiRuO6", "space_group": "C2", "property": "altermagnetism and spin splitting", "method": {"name": "r²SCAN+U (U = 2.4 eV on Ni)", "program": "dft", "known_error": "Its classing of a given order agreed with a second analysis for all 137 antiferromagnets in our tests, so it is as sure as the calculated order and structure."}, "notes": ["The remaining notes are on the crystal's structure and ground state.", "r²SCAN+U can choose the wrong magnetic order, or give one to a crystal that really has none."], "caution": "The crystal's structure or ground state is in some doubt; see the notes after the results.", "structure": {"cell": {"a": 5.057, "b": 9.005, "c": 5.593, "beta": 91.35}, "sites": [["Ba", "2a", 0, 0, 0], ["Ni", "2b", 0, 0.3343, 0.5], ["Ru", "2b", 0, 0.6676, 0.5], ["O", "4c", 0.099, 0.5127, 0.3059], ["O", "4c", 0.201, 0.8077, 0.3139], ["O", "4c", 0.2096, 0.207, 0.3013]], "relaxed_in": "r²SCAN+U (U = 2.4 eV on Ni)", "starting_structure": "a calculated one from the Alexandria database"}, "values": {"is_altermagnet": false, "largest_spin_moment_within_a_sphere_μB": 0.96}, "ground_state": {"method": "r²SCAN+U", "program": "dft", "energy_above_hull_meV_per_atom": 85, "magnetic_order": "antiferromagnetic"}, "notes_on_the_results": {"notes": ["In the calculated order, spins are parallel out to 5.06 Å, and opposed in all of the Ni–Ni pairs at 5.16 Å and in all at 5.59 Å. The real crystal's pattern can be another.", "It isn't an altermagnet, since a translation takes one spin's atoms to the other's, which makes the two spins' bands the same at every k-point. None of the orders that were searched is one.", "The remaining notes are on the crystal's structure and ground state.", "The crystal has moments on Ru, which has no U, and in our tests on such compounds the gap in r²SCAN+U was typically a third of HSE06's.", "The ground state leaves out spin–orbit coupling, which is strong on Ru, and can change or remove the moments, and with them the order and any gap."]}}